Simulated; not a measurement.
{"formula": "Cu4Ga3AlSe8", "space_group": "P1", "property": "spin–orbit splittings at the band edges", "method": {"name": "r²SCAN with spin–orbit coupling", "program": "dft", "known_error": "In our tests on 11 semiconductors with no atom heavier than tellurium, r²SCAN's split-off energies were typically 5% under the measured ones (in Carrier and Wei, arXiv:cond-mat/0403409), while its gaps are usually too narrow, and its spin splittings have had only one test against measurement (Sakano et al., arXiv:1205.3005)."}, "notes": ["The bands, and so the gap, were made self-consistent with spin–orbit coupling, with no atom moved.", "The remaining notes are on the crystal's structure and ground state.", "r²SCAN puts Cu's and Ag's filled d levels too high, so such a compound's gap is typically 0.6 to 1.1 eV too narrow, and can close."], "caution": "Some of these results are doubtful; see the notes after them.", "values": {"r²SCAN_gap_without_the_coupling_eV": 0.77, "r²SCAN_gap_with_the_coupling_eV": 0.74, "valence_top_at": "Γ", "conduction_bottom_at": "Γ", "valence_split_off_energy_eV": 0.13, "valence_spin_splitting_meV": 0, "valence_spin_splitting_coefficient_α_eV_Å": 0.15, "conduction_spin_splitting_meV": 0, "conduction_spin_splitting_coefficient_α_eV_Å": 0.07}, "structure": {"cell": {"a": 5.605, "b": 6.813, "c": 10.452, "alpha": 89.42, "beta": 74.45, "gamma": 65.71}, "sites": [["Cu", "1a", 0, 0, 0], ["Cu", "1a", 0.1232, 0.1251, 0.6245], ["Cu", "1a", 0.4986, 0.4992, 0.4999], ["Cu", "1a", 0.6257, 0.624, 0.1252], ["Ga", "1a", 0.3736, 0.3749, 0.8749], ["Ga", "1a", 0.7487, 0.7499, 0.7501], ["Ga", "1a", 0.8751, 0.8743, 0.3748], ["Al", "1a", 0.2499, 0.2493, 0.2497], ["Se", "1a", 0.0655, 0.812, 0.5624], ["Se", "1a", 0.1893, 0.9377, 0.1865], ["Se", "1a", 0.3076, 0.0626, 0.812], ["Se", "1a", 0.435, 0.1882, 0.4369], ["Se", "1a", 0.5621, 0.3117, 0.0637], ["Se", "1a", 0.688, 0.4356, 0.6857], ["Se", "1a", 0.8131, 0.5594, 0.3124], ["Se", "1a", 0.9346, 0.6895, 0.9395]], "relaxed_in": "r²SCAN", "starting_structure": "a guess, made by putting other elements into another crystal's structure, and relaxing or resizing it with learned potentials"}, "ground_state": {"method": "r²SCAN", "program": "dft", "energy_above_hull_meV_per_atom": 1, "magnetic_order": "none"}, "notes_on_the_results": {"notes": ["r²SCAN's gap with the coupling, 0.74 eV, is well under HSE06's with spin–orbit coupling, 1.53, which can make the spin splittings many times too large.", "Without the coupling, the valence edge at Γ has three levels within 119 meV. With it, the second pair of levels there lies 94 meV lower than the first, and the third 202 meV lower. That fits one threefold level which the crystal field has split, with a split-off energy of 130 meV, though the levels' orbitals weren't examined.", "Without the coupling, the conduction edge isn't a threefold level that lies clear of the other bands, so it gets no split-off energy.", "Spins at the valence edge: the band's two branches lie within 1 meV of each other. Near Γ they part by 2αk, with a linear coefficient α of 0.15 eV Å across [1 −3 1] and next to nothing along it. The spins turn the opposite way to k as k goes round the point, in Dresselhaus's pattern. Their component along any one axis makes up at most 51% of their squared length, with each direction of k weighted by its splitting squared. By the same measure, Rashba's pattern makes up 0%.", "Spins at the conduction edge: the band's two branches lie within 1 meV of each other. Near Γ they part by 2αk, with a linear coefficient α of 0.07 eV Å roughly across [1 −3 1] and next to nothing along it. The spins turn the opposite way to k as k goes round the point, in Dresselhaus's pattern. Their component along any one axis makes up at most 52% of their squared length, with each direction of k weighted by its splitting squared. By the same measure, Rashba's pattern makes up 0%."]}, "run_times": {"this_property": ["r²SCAN+SOC single point with band energies (16 atoms, 60 k-points, with a search for the band edges over many further k-points): 2.3 min on 16 vCPUs (AMD EPYC)."]}}